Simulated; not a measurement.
{"film": "amorphous In–W oxide (In:W = 5:1)", "defect": "an oxygen vacancy", "series": "Oxygen vacancies in amorphous In–W oxide (In:W = 5:1), from site to site", "method": "Plane-wave PAW DFT in our DFT code, at the one k-point (¼, ¼, ¼) and at the film's own fixed lattice. r²SCAN found the structures, with the middle of a smooth cutoff at 330 eV in the searches and then at 540 eV. HSE06, DD-PBE0 and HISS are single points at those structures, at 510 eV. DD-PBE0 has 1/ε∞ = 0.258 of exact exchange, by the film's calculated ε∞, and HISS is a double range-separated hybrid. An even number of electrons was relaxed without spin, and then tested for a lower magnetic state in r²SCAN, but in the hybrids' single points only at saddles with a narrow gap, and where W has about a fifth or more of r²SCAN's highest filled level. \"HSE06, relaxed\" is no single point, but has each structure converged again in HSE06. At each charge DFT relaxed starting structures about the site, and for a full shell that stayed there a learned potential proposed more. The lowest form at the site was taken, which needn't be the lowest in the cell. Where hops were searched, it then settled, step by step, into any lower minimum that it reaches with its electrons kept, either over less than 0.2 eV or, if that minimum is no hop away, by a way no higher than its lowest hop. Values are for the settled form unless they say otherwise. No search was made for single electrons on one or two W ions, which r²SCAN may not hold. A vacancy lies at that O site of the perfect film which is left over when all O are matched to those by the least movement, so it can move while trapped electrons stay on some of the same metals. An ionised one often settles at another site, and its main level then includes that move. Annealing, which wasn't done, would let an ionised one find lower sites and the glass close up further about it, and so raise its levels. Where no other start held two electrons, some moved metals or an O by 1 to 3 Å to make room for them, and how fast such a form arises is unknown. A formation energy has the Fermi level at the conduction edge, counts O from ½O₂ and H from ½H₂ at rest, and has Kumagai and Oba's correction for a charge's images. A level (q/q′) is the Fermi level at which those charges tie. Levels are counted from the same method's conduction edge in the perfect cell, with its atoms at rest, so a negative one is in the gap and a positive one in the band. That edge is at Γ, from a 2×2×2 mesh. Electrons that spread over more than a quarter of the atoms are the band's, and give no value. Atoms' shares and charges, lengths and harmonic wavenumbers are r²SCAN's. A free energy adds the ideal gas and three modes for each atom that comes or goes, and no other change in the film's vibrations or edges. To see whether the glass itself had relaxed, each full shell's form was undone, with any missing O put back in the best of up to 25 holes. A form one hop away wasn't, and may include such a gain. It's the end of one of the lowest few hops, and others may end lower. A metal counts as bonded to O and to H within 2.65 and 2.45 Å for In and 2.55 and 2.25 Å for W. A bond to O is broken or made if it passes that by 0.15 Å on both sides. Coordinates are in Å from the O, the vacant site, the H or the middle of two H.", "film's_making": "The film is modelled by 6 cubic and periodic cells of 165 atoms, with no surface and no hydrogen of their own. They're fully oxidised (In at +3, W at +6), so no cation dopes them, and they have no carriers. A learned potential cooled each from a melt, at 30 K/ps from 1,900 to 700 K, at no pressure. Its cations began mixed at random, and cells so small can't show whether they would separate. r²SCAN relaxed the cells to zero pressure, though a cube keeps a shear stress, mostly of 1 to 2 GPa, and aged them: it put a vacancy (neutral, and +2) or a proton at each O, or a hydride beside each metal atom, relaxed, undid that and relaxed again, and kept forms that were over 0.04 eV lower with no O–O or metal–metal bond. A wider search can still find lower ones. A sputtered or ALD film isn't made so, and its structure may differ.", "known_errors": "A random sample of defects was repeated, across some tens of amorphous oxides of In or Sn with various other cations. At the same structures, 34 r²SCAN levels differed in VASP by 0.03 eV, and 70 formation energies by 0.05 (root mean squares; 2 and 4% of the gap). From each method's conduction edge, 136 levels lay on average 0.53 eV higher in r²SCAN than in the RPA with G₀W₀'s edge, and 0.38 higher in HSE06 (20 and 14% of G₀W₀'s gap). DD-PBE0's and HISS's differed from the RPA's by 2 and 4% of it (root mean squares), though their gaps are 19 and 23% wider. None of those was a one-electron level, or that of a hydroxyl's own search. The following tests are of the same methods in amorphous In–Ga–Zn oxides, and not in this film. At 34 sites r²SCAN's search was repeated with twice the effort and another seed. Of their 60 forms, 49 kept their energy within 0.05 eV. Seven came out lower, by up to 0.4 eV (about 30% of r²SCAN's gap), and four higher, by up to 0.75. Forms in five compositions were relaxed again in cells eight times as large, in r²SCAN at the lower cutoff and with no new search. Some bare vacancies then gave their electrons to the band, and fell by 0.4 to 1.5 eV (30% of r²SCAN's gap or more), so the small cell can hold forms that a film wouldn't. They were all three neutral ones whose filled level lay within 0.3 eV of the conduction edge, three of 13 from there to 0.7, and seven of nine at +1 within 0.6, but none of 13 deeper forms. With electrons kept at the defect, 39 levels moved by 0.05 eV (root mean square; 4% of that gap), and 81 formation energies by 0.06, but 20 others, in which more than five atoms move over 0.5 Å, by 0.18 (15%). Where the ionised vacancy barely stays at its site, how far it settles depends on the search. ", "lab_check": "Nothing that this method gives for defects in this film has been checked against measurements. Against six measured amorphous oxides with Sn or Mg, HSE06's gaps were on average 31% too narrow, and HISS's and DD-PBE0's 12 and 15% off (root mean squares). What follows is of the same method in oxides of In, Ga and Zn alone. We found no measured thermodynamic level or formation energy of this defect in an amorphous film, so those and their trends with composition are unchecked. In crystalline ZnO, each method makes the vacancy deep, with no stable +1 charge, as is observed. Its filled level's depth there was 32% (1.0 eV) less than its absorption peak's energy in HSE06, which misses our bar of 0.8 eV, and 9 to 11% less in DD-PBE0 and HISS. With no bar set, 53 neutral vacancies' filled levels in amorphous InGaZnO₄ were compared with the mean optical depths of states in two sorts of transistor, which were put down to vacancies only by comparison with DFT. On average HSE06's were 17 and 31% too shallow, DD-PBE0's 36 and 13% too deep, and HISS's within 15%. HSE06's gap of amorphous InGaZnO₄ is 21% under measured ones, and DD-PBE0's and HISS's are 8 to 9% over.", "cell": {"atoms": "In50 W10 O105", "side_Å": 13.11, "film's_density_g/cm³": 6.73}, "site": "cell 1, site 89 (In3), an O that was chosen at random, apart from its cell's others, but its defect then led to a lower form of the cell, in which it needn't be a typical one", "that_O_in_the_perfect_film": {"its_metals_(and_how_many_O_each_has)": "In at 2.05 Å (5 O), In at 2.07 Å (5 O), In at 2.12 Å (6 O)", "Bader_charge_e": -1.28, "electron's_potential_energy_over_the_mean_at_O_eV": -0.1, "atoms_within_3.5_Å_xyz": "O 0.00 0.00 0.00; In 1.32 -0.31 -1.53; In 0.11 0.86 1.88; In -2.01 -0.64 -0.10; O -2.04 0.31 1.88; O -1.11 -2.84 0.19; O 1.99 1.56 -1.88; O -1.99 -1.64 -2.02; O 1.31 -2.37 -1.85; O 2.10 0.85 2.52; O 3.40 -0.39 -0.56"}, "cell's_gap_eV": {"r²SCAN": 1.62, "HSE06": 2.62, "DD-PBE0": 3.42, "HISS": 3.56, "HSE06, relaxed": 2.66}, "calculated_static_permittivity_in_the_correction": 15.1, "charges": [{"charge": "+2", "starting_structures": "22, of which 22 went to another place or bonding", "has_settled_at_another_O_site": {"its_metals_(and_how_many_O_each_has)": "In at 2.13 Å (5 O), In at 2.13 Å (5 O), In at 2.14 Å (6 O), In at 2.28 Å (7 O)", "Bader_charge_e": -1.28, "electron's_potential_energy_over_the_mean_at_O_eV": 0.51}, "from_the_chosen_site_Å": 5.78, "film's_change": {"furthest_move": "O by 3.17 Å", "move_over_0.5_Å": "6 O, 1 In and 1 W", "bonds_broken": "9 In–O", "bonds_made": "7 In–O and 1 W–O"}, "atoms_within_3.5_Å_xyz": "O -0.24 0.22 -1.55; In -1.91 0.79 -0.47; In 0.09 0.36 2.24; O 0.61 2.03 1.02; O -1.95 -0.37 1.33; In -0.30 -1.82 -1.52; In 2.12 1.13 -0.30; O 2.05 -0.28 1.40; O 0.56 -2.80 0.19; O 2.81 -0.76 -1.22; O 1.29 2.43 -1.70; O -2.34 -2.10 -1.05; O -1.93 2.80 -0.16; In 2.67 -2.16 0.62", "formation_energy_eV": {"r²SCAN": 2.5, "HSE06": 2.61, "DD-PBE0": 3.35, "HISS": 3.55, "HSE06, relaxed": 2.68}, "of_which_the_images'_correction_in_r²SCAN_eV": 0.38}, {"charge": "+1", "starting_structures": "2, of which 2 gave electrons to the conduction band", "no_form": "r²SCAN found none here, and the hybrids weren't tried."}, {"charge": "0", "starting_structures": "25, of which 1 trapped their charge elsewhere in the film and 6 gave electrons to the conduction band", "trapped_electrons": {"in_a_bond_or_lone_pair_whose_level_is_mixed_with_r²SCAN's_highest_valence_state,_or_lies_under_it": "In with 3 O (and gains 0.74 e), In with 4 O (and gains 0.43 e)", "closest_of_those_metals": "In–In at 2.92 Å, against 3.80 in the perfect film"}, "film's_change": {"furthest_move": "In by 0.85 Å", "move_over_0.5_Å": "1 In and 1 O", "bonds_broken": "3 In–O"}, "atoms_within_3.5_Å_xyz": "In 1.16 -0.43 -0.70; In 0.22 0.78 1.78; In -2.18 -0.69 -0.07; O 1.55 1.30 -1.73; O -1.95 0.27 1.78; O -1.06 -2.69 0.21; O 1.27 -2.21 -1.76; O -1.98 -1.59 -1.98; O -0.63 2.77 2.00; O 3.43 -0.38 -0.39; O 2.12 2.71 0.59", "trapped_electrons'_Kohn–Sham_level_eV": {"HSE06": -2.44, "DD-PBE0": -3.19, "HISS": -3.09, "HSE06, relaxed": -2.49}, "formation_energy_eV": {"r²SCAN": 3.37, "HSE06": 3.02, "DD-PBE0": 3.04, "HISS": 3.27, "HSE06, relaxed": 3.02}}], "level_(+2/0)_from_the_conduction_edge_eV": {"r²SCAN": 0.44, "HSE06": 0.2, "DD-PBE0": -0.16, "HISS": -0.14, "HSE06, relaxed": 0.17}, "stable_charge_at_the_conduction_edge,_before_any_hop": {"r²SCAN": "+2", "HSE06": "+2", "DD-PBE0": "0", "HISS": "0", "HSE06, relaxed": "+2"}, "those_methods_agree_on_it": false, "notes": ["Adding this defect and undoing it lowered the cell by 0.14 eV in r²SCAN, so the search began again from the lower cell, in which the chosen O may have moved, and all values are counted from that.", "At charge 0, a start whose charge was trapped further off, and so doesn't count as this defect's, lay 0.2 eV lower in the search."], "note_on_the_runs": "A run of rough relaxations has up to four, with the time of all and the steps of the longest.", "run_times": ["rough r²SCAN relaxations of a search, in our DFT code, 49 runs (164 to 165 atoms): 50 to 2,169 s each on 4 vCPUs (AMD EPYC, Intel Xeon).", "relaxations with a learned potential, and not DFT, 3 runs (164 atoms): 5 to 7 s each on one shared H100.", "r²SCAN relaxation and single point, in our DFT code, 6 runs (164 to 165 atoms): 290 to 715 s each on 8 vCPUs (AMD EPYC, Intel Xeon).", "single points in HSE06, DD-PBE0, HISS, with the search for lower states, in our DFT code, 3 runs (164 to 165 atoms): 45 to 56 s each on one H100.", "HSE06 relaxation and single point, in our DFT code, 3 runs (164 to 165 atoms): 23 to 27 s each on one H100.", "the molecule O₂ in each method, in our DFT code (2 atoms): 322 s on 8 vCPUs (Intel Xeon).", "r²SCAN force constants by finite differences, in our DFT code (165 atoms): 300 s on 8 vCPUs (Intel Xeon).", "single points in r²SCAN, HSE06, DD-PBE0, HISS, with the search for lower states, in our DFT code (165 atoms): 139 s on one H100.", "single points in HSE06, with the search for lower states, in our DFT code (165 atoms): 47 s on one H100."]}